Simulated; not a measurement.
{"formula": "Ca4CuP3", "space_group": "P6_3/mmc", "property": "refractive index and optical absorption", "method": {"name": "r²SCAN by independent particles, moved to HSE06's gap, without excitons, local fields, phonons or spin–orbit coupling", "program": "dft", "known_error": "In our tests on 54 crystals with direct gaps over 1.2 eV, it missed the refractive index measured below the gap by 3% on average, while Abbe numbers were about a quarter too high, and absorption near the edge was often only half the measured."}, "notes": ["The onsets share the error of HSE06's gap. In our tests on 80 compounds of Cu or Ag, HSE06 missed the measured gap by 0.35 eV on average, and was usually too narrow."], "values": {"refractive_index_at_long_wavelengths": 2.81, "electronic_permittivity": 7.9, "refractive_index_at_589_nm": 3.31, "refractive_index_at_589_nm_by_polarisation": {"across c": 3.32, "along c": 3.28}, "birefringence_at_long_wavelengths": 0.096, "birefringence_at_589_nm": 0.043, "abbe_number": null, "onset_of_direct_absorption_at_1_per_μm_eV": 1.85, "onset_above_band_gap_eV": 0.57, "onset_of_direct_absorption_at_10_per_μm_eV": 2.3, "direct_absorption_at_589_nm_per_μm": 4.9, "efficiency_of_an_ideal_solar_cell_0.5_μm_thick_by_direct_absorption_percent": 16.2}, "structure": {"cell": {"a": 4.349, "c": 22.825}, "sites": [["Ca", "4e", 0, 0, 0.1684], ["Ca", "4f", "1/3", "2/3", 0.5496], ["Cu", "2c", "1/3", "2/3", 0.25], ["P", "2d", "1/3", "2/3", 0.75], ["P", "4f", "1/3", "2/3", 0.0924]], "relaxed_in": "r²SCAN", "starting_structure": "a calculated one from the Open Quantum Materials Database"}, "ground_state": {"method": "r²SCAN", "program": "dft", "energy_above_hull_meV_per_atom": 105, "magnetic_order": "none"}, "notes_on_the_results": {"notes": ["Every transition is moved up by 0.49 eV, which makes the least direct gap 1.82 eV, as in HSE06. The band gap in HSE06 is 1.27 eV, and without phonons nothing is absorbed between the two.", "The transition across r²SCAN's least direct gap, at Γ, is allowed: its Kane energy 2|p|²/m is 5.98 eV, as a mean over polarisations (9.0 across c and 0.00 along c). That is summed over the 4 transitions within about 0.03 eV of the lowest. Another strong transition lies only 0.10 eV higher, and isn't counted.", "Some polarisation reaches 1 per μm at 1.84 eV, and at 2.25 eV all of them do, a spread of 0.41 eV. By axis, it is first reached at 1.84 eV across c and 2.25 eV along c.", "Up to 9 eV, the mean ε₂, smoothed by 0.1 eV, has peaks of 13 at 3.7 eV and 8.2 at 5.8 eV.", "Light of 589 nm lies above the direct gap, so the index there is the real part of a complex one, which we haven't tested and which can change fast with the wavelength. The mean index doesn't rise from 656 nm to 486, where it is 3.39 and 3.38, so it has no Abbe number.", "Sunlight (AM1.5G) offers 36.6 mA/cm² above the band gap of 1.27 eV, of which a film 500 nm thick on a mirror, with no reflection at its front, absorbs 18.4 by direct transitions. With only the radiative loss of a perfect absorber with that gap, a film's efficiency would be 16.2%. With so indirect a gap a real film also absorbs with a phonon's help, as silicon does, and could be far more efficient.", "The remaining notes are on the crystal's structure and ground state.", "At its size, the gap in r²SCAN is typically 20 to 40% too narrow, by our tests, and can be under half the real one."]}, "run_times": {"this_property": ["HSE06 single point with band energies (16 atoms, 72 k-points, bands at 1 k-point): 24 s on 16 vCPUs (AMD EPYC).", "r²SCAN single point with independent-particle optics (16 atoms, 128 k-points, 184 bands, k·p interpolation between the k-points): 87 s on 4 vCPUs (AMD EPYC).", "r²SCAN single point with independent-particle optics (16 atoms, 128 k-points, 1 k-point for the optics, 64 empty bands): 30 s on 4 vCPUs (AMD EPYC).", "Together these used 14 vCPU-minutes."]}}